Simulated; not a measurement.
{"material": "amorphous Si₆₈La₂₆B₆ oxynitride with 45% N", "nominal_atomic_percent": {"B": 2.4, "La": 10.39, "N": 27.01, "O": 33.02, "Si": 27.18}, "how_its_cells_were_made": "The learned potential PET-MAD-S 1.6 cooled 6 melts of about 100 atoms (starting temperature 4000 to 4400 K) at 110 to 120 K/ps, with its pressure corrected to DFT's, to 45% of their starting temperature, and then to 300 K in a few ps. VASP, in r²SCAN+rVV10 without spin, then relaxed each glass's atoms and volume at 0 K. Springs kept the hot anions from pairing. So fast a quench leaves more disorder than a real glass has, and the composition may really crystallise or unmix.", "caution": "Some of these results are doubtful; see the notes after them.", "cells": 6, "density": {"method": "The volume that VASP's r²SCAN+rVV10 gave after the learned potential's quench.", "known_error": "It was 4% from the measured density (root mean square) in 45 oxide glasses and dense films.", "g_per_cm3": 3.85}, "thermal_conductivity": {"method": "Calculated by the harmonic theory of Allen and Feldman, in r²SCAN+rVV10 without spin, by our plane-wave PAW DFT code. That relaxed each cell's atoms again at its volume, to 0.003 eV/Å, and found its force constants by perturbation theory, at 500 eV and Γ. They were interpolated to 4×4×4 wavevectors, with the long-ranged forces of the Born charges. A mode's diffusivity sums its couplings to the others by the heat flux, and we gave that sum's delta function a Gaussian's standard deviation of 1.5 meV, which is four spacings of the lower half of the modes. The modes have Bose–Einstein statistics, and the structure is frozen at every temperature. Anharmonicity, the long free paths of sound waves, any electrons' heat and a film's interfaces are left out.", "known_error": "It usually reads low, and it failed its check on films. For about 55 bulk oxide glasses at room temperature, it gave a median 0.8 of the measured value, and 0.65 to 1.1 for eight in ten. About a quarter of those were measured as diffusivities, which we multiplied by our own heat capacities. For 19 oxide and nitride films the median was 0.8 too, but that range was 0.5 to 1.6, and it predicted the changes between one laboratory's films no better than assuming none. In–Zn and In–Ga–Zn oxides read 0.45 to 0.75, and no oxide of Hf or Zr could be checked. Other temperatures are nearly unchecked, and the cold values can be much lower still, as Si₃N₄'s was at 100 K.", "numerical_tests": "In tests on three to fourteen oxide cells each, other k-points, a higher cutoff or HSE06 moved the value at 300 K by under 2%. Twice the atoms moved Al₂O₃'s by 2%, and SiO₂'s by −1 ± 8%. VASP's force constants, with our own sum, agreed within 3% in two cells.", "cautions": ["Some of these results are doubtful; see the notes after them."], "at_300_k_w_per_m_k": 0.722, "its_standard_error_over_the_cells": 0.02, "by_cell_at_300_k_w_per_m_k": {"1": 0.673, "2": 0.738, "3": 0.769, "4": 0.772, "5": 0.67, "6": 0.712}, "thermal_diffusivity_at_300_k_mm2_per_s": 0.377, "by_temperature_w_per_m_k": {"100 K": 0.336, "150 K": 0.478, "200 K": 0.584, "250 K": 0.663, "300 K": 0.722, "400 K": 0.803, "500 K": 0.853, "600 K": 0.884}, "notes_on_the_results": {"cautions": ["In cells 5 and 6, some interpolated modes away from Γ are imaginary, and are left out."]}}, "minimum_thermal_conductivity": {"method": "Cahill and Pohl's formula, for comparison, with the speeds of sound from Voigt's averages of VASP's r²SCAN+rVV10 elastic constants. For those a learned potential proposed how the ions follow a strain.", "known_error": "For about 75 oxides and nitrides, the value at 300 K was a median 1.0 times the measured one, and 0.7 to 1.6 for eight in ten. Such cells' Young's moduli average about a fifth under the measured ones, so the speeds are probably a tenth low.", "longitudinal_and_transverse_speeds_km_per_s": [5.8, 3.2], "at_300_k_w_per_m_k": 1.0, "at_high_temperature_w_per_m_k": 1.2}, "thermodynamics": {"method": "Our harmonic sums over the same r²SCAN+rVV10 modes of our DFT code, at constant volume.", "known_error": "They weren't checked against measurements. They leave out anharmonicity, expansion, the glass transition and the configurational entropy.", "heat_capacity_j_per_g_k": {"100 K": 0.185, "150 K": 0.284, "200 K": 0.368, "250 K": 0.439, "300 K": 0.497, "400 K": 0.583, "500 K": 0.64, "600 K": 0.678}, "vibrational_entropy_at_300_k_j_per_k_and_mole_of_atoms": 15.5, "zero_point_energy_mev_per_atom": 95.6}, "vibrations": {"method": "Our sums over the same harmonic r²SCAN+rVV10 modes and Allen–Feldman diffusivities of our DFT code, with the cells pooled. A participation ratio is 1 where all atoms share a mode's energy equally.", "known_error": "They weren't checked against measurements. In four cells of various glasses, VASP's wavenumbers agreed within about 5 cm⁻¹ (root mean square). So small a cell describes the lowest band poorly, and overstates a localised mode's participation ratio.", "columns": ["per cent of the modes", "their mean diffusivity in mm²/s", "per cent of the conductivity at 300 K", "their mean participation ratio at Γ", "per cent of the infrared intensity at Γ, by the Born charges of every cell"], "by_wavenumber_per_cm": {"0 to 100": [7.5, 0.578, 18.2, 0.12, 0.9], "100 to 200": [12.7, 0.45, 23.1, 0.32, 3.6], "200 to 300": [12.0, 0.406, 18.4, 0.43, 3.5], "300 to 400": [12.2, 0.384, 15.8, 0.43, 4.8], "400 to 500": [11.4, 0.351, 11.7, 0.43, 8.8], "500 to 600": [7.9, 0.273, 5.3, 0.35, 5.8], "600 to 700": [6.1, 0.187, 2.3, 0.26, 4.8], "700 to 800": [6.6, 0.164, 1.7, 0.23, 9.7], "800 to 900": [6.4, 0.153, 1.2, 0.17, 15.8], "900 to 1000": [7.3, 0.182, 1.2, 0.16, 19.2], "1000 to 1100": [5.1, 0.208, 0.8, 0.13, 11.8], "1100 to 1200": [3.2, 0.144, 0.2, 0.06, 6.1], "1200 to 1300": [0.9, 0.061, 0.0, 0.03, 2.3], "1300 to 1400": [0.2, 0.035, 0.0, 0.03, 0.6], "1400 to 1500": [0.3, 0.038, 0.0, 0.02, 1.2], "1700 to 1800": [0.1, 0.018, 0.0, 0.02, 0.4], "1800 to 1900": [0.1, 0.061, 0.0, 0.02, 0.4], "1900 to 2000": [0.1, 0.015, 0.0, 0.02, 0.4]}}, "dielectric_response": {"method": "Perturbation theory in r²SCAN+rVV10 by our DFT code, on a shifted 2×2×2 mesh, with the ions' part from the harmonic modes at Γ. One soft mode can dominate that part in a cell, so these are medians over every cell.", "known_error": "These weren't themselves checked against measurements. In 356 oxide cells both constants were a median 2% above those of a method in VASP, whose static constant erred by about 25% against measured oxides. That one was 1.6 to 1.8 times too high for five of nine films with much La or Zr, and only 0.4 to 0.6 of the four highest measured constants, those of Nb₂O₅, SrTa₂O₆, LaLuO₃ and a bismuth borate.", "electronic_dielectric_constant": 3.57, "static_dielectric_constant": 11.9, "mean_born_charges_e": {"B": 1.9, "La": 4.01, "N": -2.4, "O": -2.08, "Si": 3.16}}, "notes_on_the_results": {"caution": ["In these cells, as last relaxed in r²SCAN+rVV10 by our DFT code, boron has only two neighbours within 2 Å at 3 of 14 sites. The learned potential's fast quench often leaves such atoms, which a real glass needn't have. In r²SCAN+rVV10, cells with them typically have a harmonic mode at 1,800 to 2,100 cm⁻¹, which cells without them lack."]}, "run_times": ["r²SCAN+rVV10 relaxation, perturbation theory with a field and Allen–Feldman sums in our DFT code, 6 runs (100 to 103 atoms): 453 to 538 s each on 16 vCPUs (AMD EPYC)."]}